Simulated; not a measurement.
{"formula": "HfZrBiP", "space_group": "P-6m2", "property": "orbital make-up of the electronic states", "method": {"name": "r²SCAN, with Löwdin's projections of the states", "program": "our DFT code", "known_error": "In our tests on 61 crystals, our DFT code and VASP agreed within 0.05 eV on a centre and 1 point on a share nine times in ten, but another choice of orbitals often changes a share by 10 to 60% of itself, and typically moves a centre by 0.1 eV, or by 0.3 for an early metal's d and 0.7 for a metal's p."}, "notes": ["Our DFT code projects the states on free atoms' orbitals, made orthogonal by Löwdin's method, and our own script averages over energy, so counts and shares are approximate.", "A shell's centre is the mean energy of the middle 80% of its filled states, over all its element's atoms, and its marks are the means around their 10% and 90% points. Its count includes its share of the bonds, so a formally empty shell has one too.", "Energies are from the Fermi level, and states are counted down to −17 eV. A shell may have gaps between its marks, so its centre is a mean and needn't be a level. Weight in a distant band can pull a mark far out, and the centre too.", "Densities of states are of both spins, and are converged to about 5%, except beside narrow peaks and in dips. Those at the Fermi level are averaged over about 0.1 eV, so beside a steep edge they take in its tail.", "The rest of the states lies in shells that aren't named, such as most elements' outer s, or in no orbital, as between the atoms. Most metals' empty p shells aren't projected on, so their neighbours' counts and shares take in part of that weight.", "These states are calculated without spin–orbit coupling, which would split Bi 6p and Hf 5d."], "structure": {"cell": {"a": 3.853, "c": 13.461}, "sites": [["Hf", "2g", 0, 0, 0.3498], ["Zr", "2h", "1/3", "2/3", 0.1529], ["Bi", "1a", 0, 0, 0], ["Bi", "1d", "1/3", "2/3", 0.5], ["P", "2i", "2/3", "1/3", 0.2538]], "relaxed_in": "r²SCAN", "starting_structure": "a calculated one from the Open Quantum Materials Database"}, "values": {"filled_shells": {"Hf 5d": {"electrons_per_atom": 3.2, "centre_eV": -2.85, "lower_mark_eV": null, "upper_mark_eV": -0.5}, "Zr 4d": {"electrons_per_atom": 3.2, "centre_eV": -2.55, "lower_mark_eV": null, "upper_mark_eV": -0.5}, "Bi 6s": {"electrons_per_atom": 1.6, "centre_eV": -11.19, "lower_mark_eV": -12.1, "upper_mark_eV": -9.4}, "Bi 6p": {"electrons_per_atom": 3.6, "centre_eV": -2.79, "lower_mark_eV": -5.0, "upper_mark_eV": -0.9}, "P 3p": {"electrons_per_atom": 3.7, "centre_eV": -4.28, "lower_mark_eV": -5.7, "upper_mark_eV": -2.9}}, "states_at_the_fermi_level_per_eV_per_atom": 0.25, "mean_states_per_eV_per_atom_in_ranges_from_the_fermi_level": {"−1.5 to 0 eV": 0.5, "−0.3 to 0 eV": 0.3, "0 to 0.3 eV": 0.21, "0 to 1.5 eV": 0.38}, "shares_at_the_fermi_level_percent": {"Zr 4d": 47, "Hf 5d": 40, "Bi 6p": 5, "P 3p": 2, "Bi 6s": 1, "the rest": 5}, "states_at_the_fermi_level_per_eV_per_atom_of_its_element": {"Hf 5d": 0.39, "Zr 4d": 0.46, "Bi 6s": 0.007, "Bi 6p": 0.05, "P 3p": 0.02}}, "ground_state": {"method": "r²SCAN", "program": "our DFT code", "energy_above_hull_meV_per_atom": 0, "magnetic_order": "none"}, "notes_on_the_results": {"notes": ["Part of Hf 5d lies far down, among the s bands, which pull its lower mark down to −8.4 eV, so that isn't given as a value.", "Part of Zr 4d lies far down, among the s bands, which pull its lower mark down to −7.3 eV, so that isn't given as a value.", "Within 1.5 eV of the Fermi level the density of states, per eV and atom and averaged over about 0.1 eV, is highest (0.90) at −0.65 eV. It stays above half of that from −1.13 to −0.33 eV. Within 1.5 eV of the Fermi level it is lowest (0.20) at +0.15 eV."]}, "run_times": {"this_property": ["Our DFT code, r²SCAN single point with density of states (8 atoms, 363 k-points, 2,000-point k-mesh for the density of states): 68 s on 4 vCPUs (AMD EPYC)."]}}